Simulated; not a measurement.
{"formula": "BiSn4Se7", "space_group": "Cm", "property": "Mössbauer parameters", "of": {"nucleus": "119Sn"}, "method": {"name": "r²SCAN+rVV10", "program": "dft", "known_error": "In our tests its isomer shifts missed 27 measured ones by 0.12 mm/s on average, and its splittings were typically a quarter off, and too large for tin(II)."}, "notes": ["The parameters are for atoms at rest. Velocities are for the γ ray of 23.87 keV. The splitting has the sign of eQVzz, for the excited level's tabulated quadrupole moment Q of −132 mb (Stone, IAEA, INDC(NDS)-0833, 2021). A site's number counts its element's sites in the structure's order.", "The isomer shift is against CaSnO₃ or SnO₂, from the density at the nucleus by a straight line that is fitted to the measured shifts of 27 sites. How well it ranks similar crystals hasn't been tested.", "Spin–orbit coupling is left out, which can move the gradients at and beside Bi and Sn. In our tests it moved some heavy elements' by next to nothing, and Bi's in Bi₂Se₃ by over half.", "Where the asymmetry is near 1, the signs and Vzz's axis say little."], "values": {"sites": {"Sn1": {"isomer_shift_mm_per_s": 1.77, "quadrupole_splitting_mm_per_s": 0.22, "Vzz_1e21_V_per_m2": -2.36, "asymmetry": 0.94, "Vzz_axis": "at 17° to its shortest bond (to Se)"}, "Sn2": {"isomer_shift_mm_per_s": 2.37, "quadrupole_splitting_mm_per_s": -0.15, "Vzz_1e21_V_per_m2": 1.81, "asymmetry": 0.11, "Vzz_axis": "at 40° to its shortest bond (to Se)"}, "Sn3": {"isomer_shift_mm_per_s": 3.58, "quadrupole_splitting_mm_per_s": 0.93, "Vzz_1e21_V_per_m2": -10.3, "asymmetry": 0.73, "Vzz_axis": "at 49° to its shortest bond (to Se)"}, "Sn4": {"isomer_shift_mm_per_s": 3.48, "quadrupole_splitting_mm_per_s": 0.87, "Vzz_1e21_V_per_m2": -10.5, "asymmetry": 0.04, "Vzz_axis": "at 36° to its shortest bond (to Se)"}}, "mean_isomer_shift_mm_per_s": 2.8}, "structure": {"cell": {"a": 13.202, "b": 4.03, "c": 12.787, "beta": 104.25}, "sites": [["Bi", "2a", 0, 0, 0], ["Sn", "2a", 0.1423, 0, 0.4299], ["Sn", "2a", 0.2505, 0, 0.8606], ["Sn", "2a", 0.4876, 0, 0.6267], ["Sn", "2a", 0.8162, 0, 0.2676], ["Se", "2a", 0.1368, 0, 0.6418], ["Se", "2a", 0.1619, 0, 0.2269], ["Se", "2a", 0.3752, 0, 0.067], ["Se", "2a", 0.4942, 0, 0.4009], ["Se", "2a", 0.6131, 0, 0.8935], ["Se", "2a", 0.7896, 0, 0.4763], ["Se", "2a", 0.8663, 0, 0.7961]], "relaxed_in": "r²SCAN+rVV10", "starting_structure": "a calculated one from the Alexandria database"}, "ground_state": {"method": "r²SCAN+rVV10", "program": "dft", "energy_above_hull_meV_per_atom": 44, "magnetic_order": "none"}, "notes_on_the_results": {"notes": ["By Löwdin's projections, Sn1's valence shell holds 1.36 s and 2.02 p electrons, of which the p orbital along the axis of Vzz holds 0.68 electrons, and the two across it 0.67 each on average; Sn3's valence shell holds 1.89 s and 1.75 p electrons, of which the p orbital along the axis of Vzz holds 0.67 electrons, and the two across it 0.54 each on average; Sn4's valence shell holds 1.85 s and 1.78 p electrons, of which the p orbital along the axis of Vzz holds 0.68 electrons, and the two across it 0.55 each on average. These counts move charge from anions to cations, so they compare only between sites with like neighbours, and to about 0.03 electron. In our tests an imbalance of under 0.2 electron followed the gradient poorly. In a few test crystals an s electron was worth about +3.6 mm/s of shift, and a p electron −0.4."]}, "run_times": {"this_property": ["r²SCAN+rVV10 single point with electric field gradients, 2 runs (12 atoms): 30 s (288 k-points) and 46 s (576 k-points) on 16 vCPUs (AMD EPYC).", "r²SCAN+rVV10 single point (12 atoms, 288 k-points): 54 s on 16 vCPUs (AMD EPYC).", "Together these used 35 vCPU-minutes."]}}